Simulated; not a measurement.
{"formula": "CuPSe", "space_group": "Pnma", "property": "Seebeck coefficient against doping and temperature", "of": {"carriers": "electrons"}, "method": {"name": "Boltzmann equation at a constant relaxation time, on HSE06's bands with spin–orbit coupling, as our own script fitted them to its levels and r²SCAN's", "program": "The DFT code and BoltzTraP2 26.3.1", "known_error": "In our tests on five undoped semimetals at 300 K, it had the wrong sign in two, and missed the measured coefficients by 8 to 79 μV/K, while it gave another, Fe₂VAl, a false gap of about 1 eV. In later tests with the DFT code on ScAs and WSi₂, whose bands overlap by over 1 eV, it had the right signs, and missed their small coefficients by up to 7 μV/K. Our only test on a doped crystal whose bands overlap by over 0.1 eV in r²SCAN was Cu₃SbSe₄, which is really a semiconductor, and there it missed measured coefficients by up to 370 μV/K."}, "notes": ["BoltzTraP2 interpolated the bands from 582 k-points that symmetry leaves distinct, and misses further points near the edges by about 4 meV.", "Each mass is that of one parabolic band with as many electrons and the same conductivity or Seebeck coefficient. Those are of the electrons alone, and count the undoped crystal's own among them.", "While one sign of carrier conducts, the coefficient depends on how the relaxation time changes with energy, and not on its length. The second set of values has scattering in proportion to the density of states, which in doped crystals missed measurements by more, nearly always falling short, and sometimes had the wrong sign. Among undoped semimetals it had the measured sign in CoSi, NbP, NbAs, TaAs and ScAs, but on r²SCAN's bands not in Fe₂VAl.", "The highest power factor is sought among the dopings of 10¹⁷ to 10²¹ per cm³ that give the coefficient the carriers' own sign, and leave the Fermi level within 0.5 eV of the overlap.", "Doping only moves the Fermi level in the static crystal's bands, which is crude at 10²¹ per cm³. Phonon drag and polarons are left out, and whether the crystal can be so doped or so heated isn't calculated.", "The remaining notes are on the crystal's structure and ground state.", "r²SCAN puts Cu's and Ag's filled d levels too high, so such a compound's gap is typically 0.6 to 1.1 eV too narrow, and can close."], "caution": "Some of these results are doubtful; see the notes after them.", "structure": {"cell": {"a": 11.521, "b": 3.723, "c": 5.409}, "sites": [["Cu", "4c", 0.1551, 0.25, 0.1083], ["P", "4c", 0.0109, 0.25, 0.3727], ["Se", "4c", 0.336, 0.25, 0.3279]], "relaxed_in": "r²SCAN", "starting_structure": "a guess, made by putting other elements into another crystal's structure, and relaxing or resizing it with learned potentials"}, "values": {"seebeck_coefficient_microvolt_per_K": null}, "ground_state": {"method": "r²SCAN", "program": "dft", "energy_above_hull_meV_per_atom": 6, "magnetic_order": "none"}, "notes_on_the_results": {"notes": ["The fit to HSE06's levels misses by more than our check allows. So the figures are only a guide, and aren't counted as this crystal's values.", "The bands are r²SCAN's, corrected by a fit to HSE06's own levels at 62 k-points. Near the edges the fit misses a point that is left out of it by about 92 meV, on average.", "The bands have an overlap of 0.03 eV, against an overlap of 0.26 eV in r²SCAN with spin–orbit coupling. A narrow gap or an overlap can change much with the method, and these results with it. HSE06 was made self-consistent on a thin k-mesh, which can widen a narrow gap by about 0.05 eV.", "Within 0.3 eV of their bottom, the conduction bands have minima at a point near k = (0, 0, 0.21) (2 valleys) and at the zone-boundary point k = (0.5, 0, 0) (one valley, shared by 2 bands, 0.06 eV higher). Here k is in the reciprocal axes of the conventional cell. Near the valence band's top the fit misses one of HSE06's own levels by 240 meV. Near the conduction band's bottom the fit misses one of HSE06's own levels by 68 meV, so a valley there may be only the fit's, and the electrons' masses and coefficients may be well off. Valleys with a barrier of under 15 meV between them count as one.", "If the real crystal has a gap, even HSE06 may leave it too narrow or closed, since the structure was relaxed without one, which can move the bonds that set it.", "The undoped crystal's own electrons and holes change the coefficient by 10 μV/K or more up to 10²⁰ per cm³ at 300 K, up to 10²⁰ at 600 K and up to 10²⁰ at 900 K, and the second set's often at heavier doping and lower temperature too. Those values, of which some even have their sign reversed, hang on the overlap, and on giving electrons and holes the same relaxation time.", "The undoped values hang on the overlap, and the coefficient above all on the assumption that electrons and holes have the same relaxation time. At 600 K the two sets disagree even in its sign, so the bands alone don't settle it.", "The values without an axis are for grains of all orientations side by side. It can conduct under 5% as well along a and along c as it does at best, so the coefficient there is of little use, and a few carriers of the other sign can set it."]}, "run_times": {"this_property": ["r²SCAN+SOC single point with band energies, 13 runs (12 atoms, 240 k-points): from 22 s (bands at 8 k-points) to 75 s (bands at 62 k-points) on 16 vCPUs (AMD EPYC), summing to 11 min.", "Gaussian-process model of a hybrid's correction to the bands, 5 runs: 2 to 3 s each on 4 vCPUs (AMD EPYC), summing to 13 s.", "HSE06+SOC single point with band energies, 5 runs (12 atoms, 18 k-points, light settings): from 9.1 min (bands at 9 k-points) to 13 min (bands at 12 k-points) on 16 vCPUs (AMD EPYC), summing to 59 min.", "BoltzTraP2, band interpolation and Boltzmann transport (12 atoms, 8 bands, 582 irreducible k-points): 21 s on 4 vCPUs (AMD EPYC).", "BoltzTraP2, band interpolation and search for valleys (12 atoms, 8 bands, 582 irreducible k-points): 21 s on 4 vCPUs (AMD EPYC).", "Together these used 19 vCPU-hours."]}}